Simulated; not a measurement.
{"title": "On bare bixbyite Y₂O₃(111), WCl₆ converts the oxide: one Y atom leaves with Cl ligands, and the rest of the reagent stays", "sort": "conversion", "process": "A model of a step in thermal atomic layer etching. Materials and reagents are varied systematically, so this pair needn't be a known or workable etch.", "surface": "bare bixbyite Y₂O₃(111). The reacting atom is one of the top Y atoms, chosen for its low coordination. It starts with 5 O as neighbours.", "notation": "Each energy is that of its equation's right side less the left, so it's negative where energy is released. What isn't in square brackets is a gas.", "series": [{"series": "On oxides, WCl₆ converts the oxide: a metal atom leaves with Cl ligands, and the rest of the reagent stays", "what_changes": "the surface", "here": "bare bixbyite Y₂O₃(111)"}, {"series": "On the (111) face of a bixbyite oxide, WCl₆ converts the oxide: a metal atom leaves with Cl ligands, and the rest of the reagent stays", "what_changes": "the compound", "here": "Y₂O₃"}, {"series": "On bare bixbyite Y₂O₃(111), a reagent converts the oxide: one Y atom leaves with Cl ligands, and the rest of the reagent stays", "what_changes": "the reagent", "here": "WCl₆"}], "method": {"slab": "The slab was cut from the bulk crystal, with 3 trilayers, of which the lowest is held. Its back is bare and relaxed. For this record DFT relaxed all but the 40 held atoms of the slab's 120 (Y₄₈O₇₂), in a periodic cell of 14.97 by 14.97 Å at 120° (1.94 nm²) that is 27.5 Å high.", "dft": "Plane-wave PAW DFT in our DFT code, with a cutoff of 570 eV (around which the plane waves fade out), the Γ point alone, Gaussian smearing of 0.02 eV and a dipole correction. Each gas is one molecule in a box, at the same cutoff. Structures were converged on r²SCAN+rVV10's own forces, to 0.03 eV/Å unless a doubt says otherwise, by our optimiser, in which a learned potential only chooses the next point. Each energy is then a single point with a search for lower electronic states, magnetic ones included. The values in HSE06-D3(BJ), rev-vdW-DF2, RPBE and ωB97M-V are such single points on r²SCAN+rVV10's structures, and not those methods' own minima or saddles. RPBE has no dispersion term, so can put a state that dispersion binds, as it does a large adsorbed molecule, far too high.", "search": "Each changed surface was searched with the potential PET-MAD-S 1.6, learned from r²SCAN without spin, with D3(BJ) added, in 432 relaxations from random starts, short hot dynamics, ligands placed anew and hops of anions. Only forms in which every ligand is whole and bonded to some metal atom or the new centre, and no other metal atom has moved by over 1.6 Å, were counted. Those counts include a deeper search, from new starts and with more moves of anions, for the surface with 1 W in place of its Y atom, and 3 Cl adsorbed. Molecules' shapes and spins were searched with the learned potential OrbMol-v2. DFT relaxed the lowest one or few of each, and its own lowest is given. A lower form may exist."}, "known_errors": ["This sort of step hasn't been checked against measurements on surfaces.", "A search with twice the effort and another seed led DFT to a form of one of the changed surfaces over 0.1 eV lower in 11 of 46 repeated cases (by up to 1.33 eV). Those repeats were made without any deeper search. On halides, slabs with 1.5 to 2.1 times the atoms changed 12 cases' energies by 0.076 eV on average (2.1% of their mean size), and by at most 0.22. VASP, on the same structures and where it found the same total moments, changed 26 cases' energies by 0.035 eV on average (1.3% of their mean size), and by at most 0.18. A finer k-mesh changed 24 cases' energies by 0.007 eV on average (0.2% of their mean size), and by at most 0.08.", "With two or more ligands on the atom, one search alone can miss a far lower form. ", "Molecules and crystals passed our check of the changes between like cases, against measured or tabulated enthalpies, which include the vibrations that these energies lack. r²SCAN+rVV10's mean errors, with their shares of the enthalpies' mean size, were 0.17 eV (5%) for 19 sublimations of halides, 0.10 eV (9%) for 13 gaseous dimers and adducts, 0.31 eV (33%) for 9 gas reactions that each exchange two to four F for Cl (half of it from InF₃ alone) and 0.33 eV (35%) for 4 reactions that form gaseous acetylacetonates. In the first two groups its values mostly lie above the enthalpies. On r²SCAN+rVV10's structures the four shares were 4, 8, 50 and 52% in HSE06-D3(BJ); 11, 10, 39 and 46% in rev-vdW-DF2; 43, 42, 41 and 53% in RPBE; 4, 5, 35 and 24% in ωB97M-V.", "Energies are electronic ones, extrapolated to no smearing, with no zero-point, thermal or entropy terms and no spin–orbit coupling. They hold for this slab and coverage, and the slab's size wasn't varied for this case.", "These are differences between minima. No barrier was calculated, nor any decomposition of the ligands, and each gas is the one written molecule, though some would condense or form larger ones.", "A conversion counts from the free reagent and the bare surface, so it includes the binding of all that stays. The merely adsorbed reagent may lie far lower, so a negative value doesn't show that the oxide is etched."], "values": [{"quantity": "energy of the conversion", "definition": "[the starting surface] + WCl₆ → [the surface with 1 W in place of its Y atom, and 3 Cl adsorbed] + YCl₃", "eV": {"r²SCAN+rVV10": -7.47, "HSE06-D3(BJ)": -7.67, "rev-vdW-DF2": -6.67, "RPBE": -6.62, "ωB97M-V": -8.15}, "agreement": "The 4 methods with dispersion agree on the sign, and span 1.48 eV, or 20% of r²SCAN+rVV10's value. RPBE, without dispersion, has the same sign as r²SCAN+rVV10."}], "states": {"about": "All of these are r²SCAN+rVV10's, unless a key names another method. An atom's number is its place in the cell, and a bonded neighbour is any atom within about 1.3 times the sum of the covalent radii. A slab's gap and edges are those of the whole thin slab at its k-points, surface states and underside included, so they aren't the material's own. Where a molecule has no bound empty level, its LUMO is a state of its box. The dipole is the whole cell's, and is positive where its positive end is on top. Numbers differ from state to state. Positions are those of the reacting atom, its ligands and their bonded neighbours, or of the atoms around a vacancy, with the vacuum along +z.", "each": [{"state": "the starting surface", "formula": "Y₄₈O₇₂", "bonded_neighbours_Å": {"Y106": "O115 2.18, O80 2.20, O111 2.24, O109 2.24, O88 2.40"}, "bonds_that_tie_it_to_the_surface_Å": {"Y106": [2.18, 2.2, 2.24, 2.24, 2.4]}, "bader_charges_e": {"Y106": 2.19}, "gap_eV": {"r²SCAN+rVV10": 3.51, "HSE06-D3(BJ)": 4.38}, "band_edges_from_the_vacuum_eV": {"r²SCAN+rVV10": {"highest_filled": -5.7, "lowest_empty": -2.19}, "HSE06-D3(BJ)": {"highest_filled": -6.37, "lowest_empty": -1.99}}, "dipole_e_Å": 0.0}, {"state": "WCl₆", "formula": "WCl₆", "bonded_neighbours_Å": {"W1": "Cl2 2.29, Cl6 2.29, Cl4 2.29, Cl7 2.29, Cl5 2.29, Cl3 2.29"}, "bader_charges_e": {"W1": 2.55, "Cl7": -0.42}}, {"state": "the surface with 1 W in place of its Y atom, and 3 Cl adsorbed", "formula": "WY₄₇O₇₂Cl₃", "other_starts_relaxed_by_dft_lie_higher_by_eV": [0.38], "bonded_neighbours_Å": {"W120": "O114 1.81, O108 1.83, O110 1.84, O80 1.87, O88 2.08"}, "bonds_that_tie_it_to_the_surface_Å": {"W120": [1.81, 1.83, 1.84, 1.87, 2.08]}, "ligands'_bonds_to_metal_atoms_Å": ["Cl: Cl121–Y97 3.10, Cl121–Y99 2.79, Cl121–Y103 2.83", "Cl: Cl122–Y96 2.98, Cl122–Y101 2.84, Cl122–Y107 2.92", "Cl: Cl123–Y94 2.97, Cl123–Y102 2.86, Cl123–Y105 2.89"], "bader_charges_e": {"W120": 3.01, "Cl121": -0.81, "Cl122": -0.81, "Cl123": -0.81, "sum over the ligands": -2.43}, "gap_eV": {"r²SCAN+rVV10": 2.96, "HSE06-D3(BJ)": 3.98}, "band_edges_from_the_vacuum_eV": {"r²SCAN+rVV10": {"highest_filled": -6.56, "lowest_empty": -3.61}, "HSE06-D3(BJ)": {"highest_filled": -7.23, "lowest_empty": -3.25}}, "dipole_e_Å": -1.01}, {"state": "YCl₃", "formula": "YCl₃", "bonded_neighbours_Å": {"Y1": "Cl3 2.44, Cl4 2.44, Cl2 2.44"}, "bader_charges_e": {"Y1": 2.15, "Cl2": -0.72, "Cl3": -0.72, "Cl4": -0.72}, "homo_lumo_gap_eV": {"r²SCAN+rVV10": 4.84, "HSE06-D3(BJ)": 5.5}}]}, "run_times": ["r²SCAN+rVV10 relaxation in our DFT code, with the learned potential PET-MAD choosing the steps, 3 runs (120 to 123 atoms): 65 to 107 s each on 16 vCPUs (AMD EPYC).", "r²SCAN+rVV10 single point in our DFT code, with a search for lower electronic states, 3 runs (120 to 123 atoms): 148 to 783 s each on 16 vCPUs (AMD EPYC, Intel Xeon).", "search for low forms with the learned potential PET-MAD and D3(BJ), 4 runs (122 to 123 atoms): 1,667 to 3,117 s each on 16 vCPUs (AMD EPYC).", "search for low forms with the learned potential PET-MAD and D3(BJ) (120 atoms): 2,345 s on 32 vCPUs (AMD EPYC).", "rev-vdW-DF2 single point in our DFT code, with a search for lower electronic states, 2 runs (120 to 123 atoms): 75 to 123 s each on 16 vCPUs (AMD EPYC, AMD EPYC 9755).", "RPBE single point in our DFT code, with a search for lower electronic states, 2 runs (120 to 123 atoms): 60 to 132 s each on 16 vCPUs (AMD EPYC, Intel Xeon).", "HSE06-D3(BJ) single point in our DFT code, with a search for lower electronic states (120 atoms): 18 s on one H200.", "ωB97M-V single point in our DFT code, with a search for lower electronic states (120 atoms): 44 s on one H200.", "search for a molecule's low forms with the learned potential OrbMol-v2, 2 runs (4 to 7 atoms): 17 to 20 s each on 8 vCPUs (AMD EPYC, Intel Xeon).", "r²SCAN+rVV10 relaxation of a molecule in our DFT code, with the learned potential OrbMol-v2 choosing the steps, 2 runs (4 to 7 atoms): 17 to 18 s each on 16 vCPUs (AMD EPYC).", "r²SCAN+rVV10 single point of a molecule in our DFT code, with a search for lower electronic states, 2 runs (4 to 7 atoms): 52 to 63 s each on 8 vCPUs (AMD EPYC, Intel Xeon).", "rev-vdW-DF2 single point of a molecule in our DFT code, with a search for lower electronic states, 2 runs (4 to 7 atoms): 26 to 49 s each on 8 vCPUs (AMD EPYC).", "RPBE single point of a molecule in our DFT code, with a search for lower electronic states, 2 runs (4 to 7 atoms): 12 to 13 s each on 8 vCPUs (AMD EPYC, Intel Xeon).", "HSE06-D3(BJ) single point of a molecule in our DFT code, with a search for lower electronic states (7 atoms): 8 s on one H200.", "ωB97M-V single point of a molecule in our DFT code, with a search for lower electronic states (7 atoms): 18 s on one H200.", "HSE06-D3(BJ) single point in our DFT code, with a search for lower electronic states (123 atoms): 22 s on one H100.", "ωB97M-V single point in our DFT code, with a search for lower electronic states (123 atoms): 57 s on one H100.", "HSE06-D3(BJ) single point of a molecule in our DFT code, with a search for lower electronic states (4 atoms): 29 s on 8 vCPUs (Intel Xeon).", "ωB97M-V single point of a molecule in our DFT code, with a search for lower electronic states (4 atoms): 134 s on 8 vCPUs (AMD EPYC)."]}